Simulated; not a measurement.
{"formula": "RhB", "space_group": "P6_3/mmc", "property": "surface energy and work function", "of": {"face": "(0 0 0 1)", "termination": "half a plane of Rh, with B at 1.03 Å beneath it as cut"}, "method": {"name": "r²SCAN on a slab", "program": "dft", "known_error": "In our r²SCAN tests, work functions were 0.2 eV too low on average and up to 0.7 (37 faces of 16 crystals), and five elements' mean surface energies within 21% of measurement; compounds' are untested."}, "notes": ["The surface stress is rough: in our test on one face of a metal, it went from 0.8 to 1.9 N/m with the mesh and the thickness.", "The cut leaves half of one plane on each side, and a face that ends in a whole plane can have very different values.", "The cut breaks 30.7 Rh–B (2.20 Å), 30.7 Rh–Rh (2.83 Å) and 10.2 B–B (2.06 Å) bonds per nm², for the two new faces together.", "The slab is bare and stoichiometric. A learned potential (PET-OMat) chose its cut and starting positions, from which r²SCAN relaxed it. A reconstruction may have been missed, and no other thickness was tried."], "caution": "The crystal's structure or ground state is in some doubt; see the notes after the results.", "values": {"surface_energy_J_per_m2": 2.56, "work_function_eV": 4.43, "tensile_surface_stress_averaged_over_directions_N_per_m": 3.4, "outer_atoms_move_out_from_slab_middle_A": {"Rh": -0.2}}, "structure": {"cell": {"a": 3.361, "c": 4.129}, "sites": [["Rh", "2c", "1/3", "2/3", 0.25], ["B", "2a", 0, 0, 0]], "relaxed_in": "r²SCAN", "starting_structure": "a calculated one from the Materials Project", "slab": {"atoms": 32, "thickness_A": 16.5, "surface_cell": {"a": 3.36, "b": 5.82, "gamma": 90.0}}}, "ground_state": {"method": "r²SCAN", "program": "dft", "energy_above_hull_meV_per_atom": 0, "magnetic_order": "none"}, "notes_on_the_results": {"notes": ["Another cut of this face gives 2.34 J/m².", "The remaining notes are on the crystal's structure and ground state.", "Learned potentials relaxed some other structures of this formula and put them higher, and DFT didn't calculate them, so one may still be lower."]}, "run_times": {"this_property": ["The learned potential PET-OMat, first guess at the structure, which DFT may not use (4 atoms): 11 s on 4 vCPUs (AMD EPYC).", "The learned potential PET-OMat, screening and relaxations of candidate slabs, 3 runs (at most 112 atoms): from 21 s (1 face) to 2.1 min (12 faces) on 16 vCPUs, summing to 3.0 min.", "r²SCAN relaxation in a fixed cell, 4 runs (cell with vacuum): from 17 s (20 atoms, 99 k-points, 6 steps) to 58 s (32 atoms, 77 k-points, 5 steps) on 16 vCPUs (AMD EPYC), summing to 2.1 min.", "r²SCAN single point, 5 runs: from 10 s (8 atoms, 2,720 k-points) to 73 s (32 atoms, 170 k-points, cell with vacuum) on 16 vCPUs (AMD EPYC), summing to 2.8 min.", "r²SCAN single point, 2 runs (4 atoms): 26 s (5,474 k-points) and 45 s (5,304 k-points) on 4 vCPUs (AMD EPYC).", "Together these used 2.2 vCPU-hours.", "These runs were for 4 cuts of its faces together."]}}